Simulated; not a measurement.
{"formula": "AlP", "space_group": "F-43m", "property": "a dopant's or impurity's charge states, levels and formation energy", "of": {"defect": "interstitial Na"}, "series": ["Guests between the atoms in AlP (F-43m)", "Na between the atoms in different crystals"], "results": {"r²SCAN": {"method": {"name": "r²SCAN supercell at one k-point, searched from several starting structures in PBEsol, corrected for its size, and set against HSE06's band edges, with the energies of the states that are stable or nearly so from a larger supercell of 128 atoms", "program": "VASP 6.6.1 for the supercells and the alignment of the band edges, and our DFT code for the host's permittivities, gap in HSE06 and competing phases, with our own scripts for the search, the relaxations and the size correction", "known_error": "As it's run here, against 10 measured levels of interstitials (all in Si or Ge), this method was 0.08 eV off on average, or 7% of the gap (18% at worst), where guessing mid-gap is 27% off. Any that it didn't find in the gap (2) count as at its edge. That passed our mark. The tests of the method as it's run here weren't blind: the calculation, and our rules for which values count, were refined after results on those cases had been seen, though nothing was fitted to them. Formation energies were checked only for 8 interstitial 3d metals in Si, and were 0.43 eV (16%) from measured ones on average, and mostly too low.", "formation_energies": "They are VASP's, all raised by 0.05 eV, which is our DFT code's difference from it on single points at a charge of +1, each with its own elements. That is because VASP's PAW files here are lighter."}, "values": {"host_band_gap_in_HSE06_eV": 2.28, "stable_charges": [1, 0], "transition_levels": [{"charges": "+1/0", "rests_on": "a hydrogen-like model with r²SCAN's band mass", "above_valence_band_eV": 2.23, "below_conduction_band_eV": 0.05, "kind": "shallow donor"}], "formation_energy_with_fermi_level_at_valence_band_top_eV": {"+1": 0.16, "0": 2.39}, "formation_energy_with_fermi_level_in_mid_gap_eV": 1.3, "growth_for_these_energies": {"favours_the_defect": "most", "chemical_potentials_from_elements_at_0_K_eV": {"Na": -0.32}, "in_equilibrium_with": ["elemental Al", "solid Na₃AlP₂ from the Materials Project"]}}, "bader_charges": {"method": "Bader's partition of r²SCAN's density in our DFT code, on VASP's structures and spins, in units of e. They are usually much smaller than formal charges.", "by_the_cell's_charge": {"+1": {"guest": 0.78, "nearest_neighbours": [{"element": "Al", "count": 4, "mean_charge": 2.17, "in_the_perfect_crystal": 2.21}, {"element": "P", "count": 6, "mean_charge": -2.2, "in_the_perfect_crystal": -2.21}]}}}, "second_code": {"method": "Our DFT code repeated the stable states in r²SCAN as single points on VASP's structures and spins, with its own PAW files and its own energies of the elements. It then searched each for a lower electronic state, with the spin free and the atoms held. The structures, the band edges, any change in a larger supercell and any hydrogen-like estimate are taken from the first calculation, so those aren't checked.", "formation_energy_from_the_elements_in_mid_gap": {"VASP_eV": 0.94, "dft_eV": 0.99, "difference_as_percent": 5.0}, "search_by_charge": {"+1": "It found no state more than 0.05 eV lower."}}}, "HSE06": {"method": {"name": "HSE06 supercell at one k-point, with the atoms relaxed from where r²SCAN left them after a search in PBEsol, and corrected for its size, with r²SCAN's changes of energy in a larger supercell of 128 atoms", "program": "Our DFT code, after the semilocal runs in VASP 6.6.1, with our own scripts for the search, the relaxations and the size correction", "known_error": "As it's run here, against 9 measured levels of interstitials (all in Si or Ge), this method was 0.13 eV off on average, or 12% of the gap (28% at worst), where guessing mid-gap is 26% off. Any that it didn't find in the gap (2) count as at its edge. That missed our pass mark, since it lacked over a fifth of the levels. It gave no value for 1 more. The tests of the method as it's run here weren't blind: the calculation, and our rules for which values count, were refined after results on those cases had been seen, though nothing was fitted to them."}, "values": {"host_band_gap_eV": 2.28, "stable_charges": [1, 0], "transition_levels": [{"charges": "+1/0", "rests_on": "a hydrogen-like model with r²SCAN's band mass", "above_valence_band_eV": 2.23, "below_conduction_band_eV": 0.05, "kind": "shallow donor"}]}}, "DD-RSH-CAM": {"method": {"name": "DD-RSH-CAM supercell at one k-point, with the atoms relaxed from where r²SCAN left them after a search in PBEsol, and corrected for its size, with r²SCAN's changes of energy in a larger supercell of 128 atoms", "program": "Our DFT code, after the semilocal runs in VASP 6.6.1, with our own scripts for the search, the relaxations and the size correction", "known_error": "As it's run here, against 9 measured levels of interstitials (all in Si or Ge), this method was 0.23 eV off on average, or 20% of the gap (54% at worst), and mostly too high, where guessing mid-gap is 26% off. Any that it didn't find in the gap (2) count as at its edge. That missed our pass mark, since it lacked over a fifth of the levels. It gave no value for 1 more. The tests of the method as it's run here weren't blind: the calculation, and our rules for which values count, were refined after results on those cases had been seen, though nothing was fitted to them."}, "values": {"host_band_gap_eV": 2.49, "stable_charges": [1, 0], "transition_levels": [{"charges": "+1/0", "rests_on": "a hydrogen-like model with r²SCAN's band mass", "above_valence_band_eV": 2.44, "below_conduction_band_eV": 0.05, "kind": "shallow donor"}]}}}, "agreement": "The functionals r²SCAN, HSE06 and DD-RSH-CAM agree that this defect can turn positive (a donor level), and that it is stable at a charge of +1 and 0. A level counts here however deep it is, and needn't dope the crystal. The one level that can be compared is (+1/0): r²SCAN, HSE06 and DD-RSH-CAM make it shallow by the same hydrogen-like model, and differ by under 1% of the gap. These results aren't independent: the hybrids start from r²SCAN's structures and spins, or from each other's, and try no other charge, and r²SCAN takes HSE06's band edges.", "formation_energy_from_the_elements_in_mid_gap": {"about": "The guest comes from its element at 0 K, and any atom that it replaces returns to its own, so no compound limits their chemical potentials. The Fermi level is in the middle of HSE06's gap, and each method has its own lowest charge there. The elements have r²SCAN's structures and magnetic orders in each method, but for weak moments and moves worth under 0.05 eV, and any change that r²SCAN found in a larger supercell is added in each. Unless it's noted otherwise, the r²SCAN and rev-vdW-DF2 values are VASP's, shifted by our DFT code's difference from it on single points in r²SCAN. The HSE06 value comes from the same code and supercells as its levels, with no dispersion forces. The rev-vdW-DF2 value comes from single points in VASP on r²SCAN's structures and spins, at each charge within 0.5 eV of the lowest in r²SCAN. HSE06's and rev-vdW-DF2's formation energies haven't been checked against measurements.", "r²SCAN": {"program": "VASP, shifted towards our DFT code", "charge": 1, "energy_eV": 0.99}, "HSE06": {"program": "our DFT code", "charge": 1, "energy_eV": 1.1, "by_charge_with_fermi_level_at_valence_band_top_eV": {"+1": -0.04}}, "rev-vdW-DF2": {"program": "VASP, shifted towards our DFT code", "charge": 1, "energy_eV": 1.14}, "agreement": {"on_the_sign": "they agree", "spread_eV": 0.15, "spread_as_percent_of_the_mean_size": 14}}, "explaining_quantities": {"about": "These are for the first supercell, and the charges that came out stable, except those whose energy is only an estimate. Each functional relaxes from the last one's structure, and stops once it's predicted to gain under 8 meV more (16 in r²SCAN, after its first step), so distances may be a few hundredths of an Å off its own minimum, or still the last one's. One k-point can split bonds that should be equal, by as much as 6% for a soft centre in a narrow gap, and so a splitting of that size doesn't show a real distortion. A guest's move off its site may be false too. Orbitals are Kohn–Sham ones at the supercell's one k-point, which misses the band edges, and count from that functional's own valence-band top with no correction for the cell's charge, so they aren't transition levels. The nearest atoms needn't all be bonded.", "host_band_edges_on_r²SCAN's_structure_with_the_mean_potentials_aligned": {"r²SCAN": {"valence_band_top_eV": 0.0, "conduction_band_bottom_eV": 1.93}, "HSE06": {"valence_band_top_eV": -0.3, "conduction_band_bottom_eV": 1.98}}, "host_static_permittivity_in_r²SCAN_principal_values": [9.5, 9.5, 9.5], "r²SCAN": {"moments_and_shares": "within VASP's atomic spheres", "by_charge": {"+1": {"nearest_atoms_Å": {"Al": [2.55, 2.55, 2.55, 2.56], "P": [2.75, 2.75, 2.75, 2.75, 2.75, 2.76]}, "largest_move_of_a_host_atom_Å": 0.19, "the_cell's_moment_μB": 0, "highest_filled_orbital": {"eV": -0.12, "percent_on_the_guest": 0}, "lowest_empty_orbital": {"eV": 2.44, "percent_on_the_guest": 1}}}}, "HSE06": {"moments_and_shares": "Hirshfeld's and Voronoi's, in our DFT code", "by_charge": {"+1": {"nearest_atoms_Å": {"Al": [2.56, 2.56, 2.56, 2.56], "P": [2.74, 2.74, 2.74, 2.75, 2.75, 2.75]}, "largest_move_of_a_host_atom_Å": 0.2, "the_cell's_moment_μB": 0, "highest_filled_orbital": {"eV": -0.17, "percent_on_the_guest": 0}, "lowest_empty_orbital": {"eV": 2.82, "percent_on_the_guest": 1}}}}, "DD-RSH-CAM": {"moments_and_shares": "Hirshfeld's and Voronoi's, in our DFT code", "by_charge": {"+1": {"nearest_atoms_Å": {"Al": [2.56, 2.56, 2.56, 2.56], "P": [2.74, 2.74, 2.74, 2.75, 2.74, 2.75]}, "largest_move_of_a_host_atom_Å": 0.2, "the_cell's_moment_μB": 0, "highest_filled_orbital": {"eV": -0.17, "percent_on_the_guest": 0}, "lowest_empty_orbital": {"eV": 3.02, "percent_on_the_guest": 1}}}}}, "structure": {"host": {"relaxed_in": "r²SCAN", "relaxed_by": "our DFT code", "cell": {"a": 5.478}, "sites": [["Al", "4a", 0, 0, 0], ["P", "4c", 0.25, 0.25, 0.25]], "starting_structure": "a measured one from the Crystallography Open Database"}, "defect_in_r²SCAN": {"supercell_vectors_Å": [[-8.218, 0.0, 8.218], [0.0, 8.218, 8.218], [-8.218, 8.218, 0.0]], "the_16_nearest_atoms_from_the_guest_by_charge_Å": {"+1": [["Al", -1.47, -1.48, 1.47], ["Al", 1.47, -1.48, -1.47], ["Al", 1.48, 1.47, 1.48], ["Al", -1.48, 1.47, -1.48], ["P", 0.0, 2.75, 0.0], ["P", -2.75, -0.01, 0.0], ["P", 0.0, -0.01, -2.75], ["P", 0.0, -0.01, 2.75], ["P", 2.75, 0.0, 0.0], ["P", 0.0, -2.76, 0.0], ["Al", -1.38, 4.1, 1.38], ["Al", -4.11, 1.37, 1.38], ["Al", 1.38, 4.11, -1.38], ["Al", 1.38, 1.37, -4.11], ["Al", -1.38, 1.37, 4.12], ["Al", -4.11, -1.39, -1.38]]}}}, "notes": {"on all the methods": ["Charges from +1 to −1 were calculated, in a supercell of 54 atoms whose images lie 11.6 Å apart. There, at one mean-value k-point, away from Γ, VASP relaxed twelve defect structures with PBEsol, and then, with r²SCAN, the best at each charge that the defect held. A relaxation stops, often at its first step in the second functional, once it is predicted to gain under 4 meV more in the first or 8 meV in the second (16 after its first step), and that gain is counted. One that runs out of steps may have up to 50 meV left. The size correction (after Kumagai and Oba) uses a static permittivity of 9.5. Of the structures in PBEsol, 4 began from random places, at a charge of +1. Where PBEsol left other forms near the best there, the lowest few were relaxed in r²SCAN too. That stage found no clearly lower state that is counted.", "Only its likeliest places and some random ones were calculated, so a lower one may have been missed.", "A guest that takes a host atom's site, and leaves that atom between the others, can count as this defect too, but the search often misses such forms. The values aren't compared with those of the two as separate defects, which may cost less.", "Only the nearest neighbours are listed, so longer bonds may be left out.", "Every value leaves out spin–orbit coupling, which in r²SCAN narrows the host's gap by 0.02 eV (1%).", "The host was relaxed with its symmetry kept. On a coarser k-mesh that both codes took, VASP's gap with the supercell's PAW files differs from our DFT code's in HSE06 by +0.004 eV (+0.2%), and in DD-RSH-CAM by +0.014 eV (+0.6%).", "DD-RSH-CAM's share of exact exchange comes from the electronic permittivity in r²SCAN, and wasn't made self-consistent. Fitted to the screening in the random-phase approximation on r²SCAN's bands, its inverse range is 1.23 Å⁻¹.", "The search can still miss a lower structure. In 91 settled defects of a random sample, twelve further random starting structures at each charge that they held lowered the least energy at some Fermi level by over 0.1 eV in 11, in r²SCAN's first supercell. The median of those falls was 0.4 eV (17% of the gap), and the largest 1.9 eV. Counting unstable charges too, 27 of 424 states fell by over 0.1 eV. This record's values include no such further random structures.", "To scale any error here, 0.1 eV is 4.4% of this crystal's gap in HSE06. The tests and other runs of ours that the methods' notes cite mostly used earlier builds of the programs."], "on r²SCAN": ["Aligned by the mean electrostatic potential, HSE06's valence-band top lies 0.30 eV below r²SCAN's, and its conduction-band bottom 0.05 eV above r²SCAN's, whose gap is 1.93 eV with the supercell's settings. Unless it is said below, a deep level stays put while those edges move, so its depth changes by that edge's shift.", "With r²SCAN, VASP also relaxed the states that are stable or nearly so in a larger supercell, of 128 atoms whose images lie 15.5 Å apart, and corrected them likewise. That changed their energies by −0.05 eV at +1. The results include those changes, while the structures are the first cell's. Any other charge takes the change of the nearest one that was repeated. Counting from the valence-band top, the first cell alone gave (+1/0) shallow, about 0.05 eV from the conduction-band bottom by a hydrogen-like model.", "The level (+1/0) is shallow: no deeper state of its electron was found by a search that began in PBEsol, and a hydrogen-like model with a calculated band mass of 0.33 free-electron masses binds it by roughly 0.05 eV.", "At a charge of +1, it has 4 Al at 2.55 Å and 6 P at 2.75 Å.", "From its element at 0 K, whatever else that would form, it costs 0.31 eV less.", "The chemical potentials rest on energies at 0 K in r²SCAN, by our DFT code, of the elements, the host and any competing phases, each relaxed within its symmetry and searched for lower magnetic states in small cells. Those phases were picked from lists of known and predicted crystals by earlier calculations and learned potentials' estimates, so one may have been missed. Unmeasured cells that seem to be only the host with a little of the guest weren't counted."], "on HSE06": ["Our DFT code then relaxed the perfect cell and two of the defect's structures in HSE06, on the same lattice. The perfect cell's atoms hardly moved. The valence-band top is the perfect cell's highest level, moved by HSE06's step from its k-point to the true top, and the gap of 2.3 eV is HSE06's by our DFT code.", "At each structure's end our DFT code searched for a lower electronic state, with the net spin free. The atoms were held in that search, so it can miss a state that is lower only once they have moved. For the states that count it found none more than 0.03 eV lower.", "With r²SCAN, VASP also relaxed the states that are stable or nearly so in a larger supercell, of 128 atoms whose images lie 15.5 Å apart, and corrected them likewise. That changed their energies by −0.05 eV at +1. HSE06 wasn't run in that cell, and its energies at those charges are given the same changes. Any other charge takes the change of the nearest one that was repeated.", "As the Fermi level rises through the gap, the defect's charge goes from +1 to 0. (+1/0) is shallow: no deeper state of its electron was found, and a hydrogen-like model with a calculated band mass of 0.33 free-electron masses binds it by roughly 0.05 eV. No negative state was found to be stable in the gap.", "Counting from the valence-band top, the study from r²SCAN's energies, in the same gap, has (+1/0) shallow, about 0.05 eV from the conduction-band bottom by a hydrogen-like model.", "At a charge of +1, it has 4 Al at 2.56 Å and 6 P at 2.74 Å.", "In HSE06 some of the charge is in a band at a charge of 0, so that state is left out.", "The defect's own relaxation in HSE06 gained 0.01 eV at +1.", "These further numbers aren't settled. A state at a charge of 0 isn't counted, since some of the charge is in a band. If it is counted, then by HSE06's own states, at +1 and 0, (+1/0) lies 0.24 eV inside the conduction band. The energy of so spread an electron depends on the cell. At its one k-point, the perfect crystal's lowest empty level lies 0.61 eV above the conduction-band bottom, and the electron gains up to 0.12 eV by exchange with itself.", "A shallow level's depth isn't the hybrid's own, since the model takes the mass and permittivity that the study in r²SCAN used."], "on DD-RSH-CAM": ["Our DFT code then relaxed the perfect cell and two of the defect's structures in DD-RSH-CAM, on the same lattice. The perfect cell's atoms hardly moved. The valence-band top is the perfect cell's highest level, moved by DD-RSH-CAM's step from its k-point to the true top, and the gap of 2.5 eV is DD-RSH-CAM's by our DFT code. DD-RSH-CAM's share of exact exchange falls from 100% at short range to 14% at long range, which is the inverse of the crystal's electronic permittivity, and is half way between at 0.4 Å.", "At each structure's end our DFT code searched for a lower electronic state, with the net spin free. The atoms were held in that search, so it can miss a state that is lower only once they have moved. For the states that count it found none more than 0.03 eV lower.", "With r²SCAN, VASP also relaxed the states that are stable or nearly so in a larger supercell, of 128 atoms whose images lie 15.5 Å apart, and corrected them likewise. That changed their energies by −0.05 eV at +1. DD-RSH-CAM wasn't run in that cell, and its energies at those charges are given the same changes. Any other charge takes the change of the nearest one that was repeated.", "As the Fermi level rises through the gap, the defect's charge goes from +1 to 0. (+1/0) is shallow: no deeper state of its electron was found, and a hydrogen-like model with a calculated band mass of 0.33 free-electron masses binds it by roughly 0.05 eV. No negative state was found to be stable in the gap.", "Counting from the valence-band top, the study from r²SCAN's energies, in HSE06's gap of 2.3 eV, has (+1/0) shallow, about 0.05 eV from the conduction-band bottom by a hydrogen-like model.", "At a charge of +1, it has 4 Al at 2.56 Å and 6 P at 2.74 Å.", "In DD-RSH-CAM some of the charge is in a band at a charge of 0, so that state is left out.", "The defect's own relaxation in DD-RSH-CAM gained 0.01 eV at +1.", "These further numbers aren't settled. A state at a charge of 0 isn't counted, since some of the charge is in a band. If it is counted, then by DD-RSH-CAM's own states, at +1 and 0, (+1/0) lies 0.11 eV inside the conduction band. The energy of so spread an electron depends on the cell. At its one k-point, the perfect crystal's lowest empty level lies 0.60 eV above the conduction-band bottom, and the electron gains up to 0.24 eV by exchange with itself.", "A shallow level's depth isn't the hybrid's own, since the model takes the mass and permittivity that the study in r²SCAN used."]}, "run_times": ["HSE06 single point, with a search for lower states, in our DFT code (54 atoms): 75 s on 8 vCPUs (AMD EPYC).", "HSE06 relaxation, with a search for lower states, in our DFT code, 3 runs (54 to 55 atoms): 36 to 123 s each on 8 vCPUs (AMD EPYC).", "HSE06 band edges of the host in our DFT code (2 atoms): 4 s on 16 vCPUs (AMD EPYC).", "DD-RSH-CAM single point, with a search for lower states, in our DFT code (54 atoms): 95 s on 8 vCPUs (AMD EPYC).", "DD-RSH-CAM relaxation, with a search for lower states, in our DFT code, 3 runs (54 to 55 atoms): 46 to 171 s each on 8 vCPUs (AMD EPYC).", "DD-RSH-CAM band edges of the host in our DFT code (2 atoms): 5 s on 16 vCPUs (AMD EPYC).", "HSE06 single point of a reference in our DFT code (1 atoms): 14 s on 8 vCPUs (AMD EPYC).", "r²SCAN single point, with a search for lower states, in our DFT code, 2 runs (54 to 55 atoms): 19 to 22 s each on 8 vCPUs (AMD EPYC).", "r²SCAN single point of a reference in our DFT code (1 atoms): 6 s on 8 vCPUs (AMD EPYC)."]}